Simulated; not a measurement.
{"formula": "BaS3", "space_group": "P-42_1m", "property": "point defect", "of": {"defect": "F on S's site", "site": ["S", "4e", 0.1797, 0.6797, 0.4775]}, "method": {"name": "r²SCAN+rVV10 supercell at one k-point, searched from several starting structures in PBEsol, corrected for its size, and set against HSE06's band edges", "program": "VASP 6.6.1, with our DFT code for the band edges and the permittivity, and pydefect 0.10.1 for the correction", "known_error": "Twenty donors' levels were 0.15 eV from measured ones on average, but the seven deeper than 0.1 eV were 0.4 off and the worst 1.4, and localised holes were up to 0.8 eV too deep; formation energies were 0.5 eV off for Schottky and Frenkel pairs, nearly all in halides, and a like calculation of neutral oxygen vacancies was 0.8 eV off."}, "notes": ["Charges from +1 to −1 were calculated, in a supercell of 48 atoms whose images lie 9.7 Å apart. There, at one mean-value k-point, away from Γ, VASP relaxed eleven defect structures with PBEsol, and then, with r²SCAN+rVV10, the best at each charge that the defect held. A relaxation stops, often at its first step in the second functional, once it is predicted to gain under 4 meV more in the first or 8 meV in the second, and that gain is counted. One that runs out of steps may have up to 50 meV left. The size correction (after Kumagai and Oba) uses a static permittivity of 10.1 to 11.8 by axis. Of two sites it is on the one that is lowest at a charge of +1, by 1.21 eV in PBEsol. Its other charges were started only there, and on another site its levels may differ.", "The remaining notes are on the crystal's structure and ground state.", "The gap in r²SCAN+rVV10 is typically 20 to 30% too narrow, by our tests."], "caution": "Some of these results are doubtful; see the notes after them.", "values": {"host_band_gap_eV": 2.47, "stable_charges": [1, 0, -1], "transition_levels": [{"charges": "+1/0", "above_valence_band_eV": null, "below_conduction_band_eV": null}, {"charges": "0/-1", "above_valence_band_eV": 0.87, "below_conduction_band_eV": 1.6, "kind": "hole localised at the defect"}], "formation_energy_with_fermi_level_at_valence_band_top_eV": {"+1": 1.29, "0": 1.42, "-1": 2.29}, "formation_energy_with_fermi_level_in_mid_gap_eV": 1.06, "growth_for_these_energies": {"favours_the_defect": "most", "chemical_potentials_from_elements_at_0_K_eV": {"F": -3.69, "S": 0.0}, "in_equilibrium_with": ["elemental S", "solid BaF₂ from the Materials Project"]}, "unpaired_electrons": {"+1": 0, "0": 1, "-1": 0}, "capture_of_a_carrier": {"charge_before": 0, "captures": "electron", "zero_phonon_line_eV": 1.6, "relaxation_energy_eV": 0.46, "mean_phonon_energy_meV": 34, "huang_rhys_factor": 13.6, "classical_barrier_to_nonradiative_capture_eV": 0.7, "emission_peak_if_radiative_eV": 1.14, "emission_width_at_300_K_eV": 0.39}}, "structure": {"cell": {"a": 6.874, "c": 4.16}, "sites": [["Ba", "2a", 0, 0, 0], ["S", "2c", 0, 0.5, 0.2069], ["S", "4e", 0.1797, 0.6797, 0.4775]], "relaxed_in": "r²SCAN+rVV10", "starting_structure": "a calculated one from the Materials Project"}, "ground_state": {"method": "r²SCAN+rVV10", "program": "our DFT code", "energy_above_hull_meV_per_atom": 0, "magnetic_order": "none"}, "notes_on_the_results": {"notes": ["Aligned by the mean electrostatic potential, HSE06's valence-band top lies 0.44 eV below r²SCAN+rVV10's, and its conduction-band bottom 0.30 eV above r²SCAN+rVV10's, whose gap is 1.73 eV with the supercell's settings. Unless it is said below, a deep level stays put while those edges move, so its depth changes by that edge's shift.", "The level (+1/0) isn't settled, since if the localised hole comes out too deep, it comes out too near the valence band. The crossing (+1/−1) doesn't depend on that, and lies 0.50 eV above the valence-band top. At the level (0/−1) the hole is localised on a bonded pair of S that were 2.10 Å apart. Its energy is taken from the orbital that it empties, in the distorted cell with that orbital filled, since r²SCAN would spread it out, and moves with the valence-band top from r²SCAN to HSE06.", "At a charge of +1, it has 2 Ba at 2.61 Å and 1 S at 2.64 Å, where S had 1 S at 2.08 Å, and lies 0.7 Å off the site, and one S atom has moved 0.8 Å away from the defect's site. At a charge of −1, it has 2 Ba at 2.54 Å and 2 S at 2.89 to 3.01 Å, where S had 1 S at 2.08 Å (of which 1 S is now 3.18 Å away), and lies 1.1 Å off the site. At a charge of 0 the defect has the localised hole. It is shared by two S that were already bonded, and hold 48% and 28% of its orbital. Their bond shortens from 2.10 to 2.01 Å. The first S's 4 bonds to Ba, of 3.31 to 3.41 Å, lengthen by between 0.11 and 0.14 Å.", "At a charge of 0 the defect can capture an electron from the conduction-band bottom, which frees 1.60 eV. The atoms then move, by 3.7 amu^½ Å in mass-weighted distance, and give 0.46 eV to phonons, so the emission peaks at 1.14 eV. Of that relaxation, 0.16 eV is the correction for the cell's size, mostly for the ions' polarisation beyond it. The motion and its forces are only those within the cell. By the forces that set off that motion, the phonons' mean energy is 34 meV, and so the Huang–Rhys factor is 14. That makes the band 0.30 eV wide at half its height in the cold, and 0.39 eV at 300 K. The two states' parabolas cross 0.70 eV up, which is the classical barrier to capture without light. Any error in HSE06's gap passes into these energies. Stiff modes rule the phonons' mean energy, so the Huang–Rhys factor is a lower bound. The electron is taken from its band's edge, though by this method it first traps itself in this crystal, by 0.35 eV, which would lower the zero-phonon line by as much. In our tests in GaN, this method's emission peaks were 0.15 to 0.9 eV too low.", "These numbers aren't settled, and are only for information. Counted from the valence-band top, the runs put the level (+1/0) at 0.13 eV.", "F₂ is taken as no richer than at 1000 K and 1 bar, and all else is at 0 K. With the Fermi level less than 0.18 eV below the conduction-band bottom its energy is below zero, so it would form until it had pushed the Fermi level back. The supercell's shape and volume were held, and the strain around this F reaches its images, so the formation energies may be too high or too low.", "Only the nearest neighbours are listed, so longer bonds may be left out. HSE06 often makes so wide a gap too narrow, by a few tenths of an eV or, in the widest, by over 2 eV, so levels may lie further from one edge or both than is given, and one just inside the true gap may be missed. The edges' error also passes into the formation energies of charged states, and of those with a shallow or localised carrier.", "The remaining notes are on the crystal's structure and ground state.", "Learned potentials relaxed some other structures of this formula and put them higher, and DFT didn't calculate them, so one may still be lower."]}, "run_times": {"this_property": ["Our DFT code, r²SCAN single point, 2 runs (8 atoms): 5 s (48 k-points) and 9 s (192 k-points) on 4 vCPUs (AMD EPYC).", "Our DFT code, r²SCAN single point with band energies, 4 runs (8 atoms): from 6 s (48 k-points, bands at 5 k-points) to 11 s (48 k-points, bands at 54 k-points) on 4 vCPUs (AMD EPYC), summing to 32 s.", "Our DFT code, HSE06 single point with band energies (8 atoms, 54 k-points, bands at 1 k-point): 25 s on 16 vCPUs (AMD EPYC).", "Our DFT code, r²SCAN DFPT Γ-point phonons, permittivity and Born charges with their ground state (8 atoms, 72 k-points, further k-points of its own for the field's response): 16 s on 16 vCPUs (AMD EPYC).", "pydefect, finite-size charge corrections, 21 runs: 2 to 4 s each on 4 vCPUs, summing to 54 s.", "Its runs, timed or not, include those on the perfect crystal, and any on an element, but not those behind its hull of competing phases."]}}